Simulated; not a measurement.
{"material": "amorphous Ge₄₇Sb₁₅Se₃₈", "family": "selector and phase-change alloys", "design": {"base": "Ge", "second": "Se", "second_percent": 38, "third": "Sb", "third_percent": 15, "fourth": null, "fourth_percent": 0}, "nominal_atomic_percent": {"Ge": 47.0, "Sb": 15.0, "Se": 38.0}, "method": "One cell of this glass, which learned potentials quenched from the melt and DFT then relaxed. One cell's values scatter about the glass's. The melts were cooled under a load, which was chosen to bring six trial glasses near their measured densities. So fast a quench leaves more disorder than a real glass has, and the composition may really crystallise or unmix. The cells were relaxed in r²SCAN+rVV10 at one k-point, without spin, first by VASP and then more tightly by our DFT code, which moved this cell's atoms by up to 0.53 Å. The density, the neighbours, the spectrum and HSE06's levels are our DFT code's, of the cells as it left them. The moduli, the formation energy and any dielectric constant are VASP's, of the cells as VASP had left them. A cell counts as relaxed if no force is over 0.15 eV/Å. A learned potential proposes how the ions follow a strain or a field, and directions in which it slides are pinned. That can leave one cell's modulus a fifth too high. The moduli are Voigt's averages, an upper bound. Neighbours are counted within 0.4 Å of the sum of their covalent radii but not across four-membered rings, and their means are over the atoms. The mean bond length averages each kind of bond's median. The formation energy is from the elements' crystals and molecules, whose runs had their own cutoff and k-meshes, with no correction. The electrons' responses are plain r²SCAN's. The spectrum is our DFT code's, of independent electrons on a 2×2×2 mesh, with the empty bands raised by HSE06's shift. Tauc's line is fitted where α is 100,000 to 400,000 per cm. The index is at 1550 nm, from that spectrum alone. The index leaves out the defects' absorption, below the Tauc gap or under 0.25 eV in r²SCAN. A nearly gapless cell's index can be a fifth from the others'. In plain r²SCAN this cell's gap is 0.58 eV at Γ, but 0.28 eV on the spectrum's mesh, so a gap at Γ overstates its band gap.", "check_against_measurements": {"summary": "Against measurements on chalcogenide films and glasses, this method's mean error, and its root-mean-square error in a change, were: density 3% low and 4% (32 cases, and 1 with no value); Young's modulus 14% low and 20% (32 cases); index 7% high and 11% (18 cases); dielectric constant κ 4% high and 24% (8 cases, and 2 with no value); Tauc gap 22% low and 29% (27 cases). Over amorphous materials of all sorts, they were 1% high and 2% for 50 bond lengths, and 1% high and 13% for 53 coordination numbers. Between like materials the Tauc gap did no better than predicting no change. There were too few cases to judge dielectric constant κ. No formation energy or thermal conductivity was compared. The check didn't have our DFT code's relaxation, spectra and levels, so the errors with those are untested.", "properties": {"density": {"bar": "met", "least_change_taken_as_resolved": "10%"}, "Young's modulus": {"bar": "missed, with an error in a change of 20%, against a bar of 13% and 44% for predicting no change", "least_change_taken_as_resolved": "22%"}, "refractive index": {"bar": "missed, with an error in a change of 11%, against a bar of 3.5% and 22% for predicting no change", "least_change_taken_as_resolved": "13%"}, "mean bond length": {"bar": "missed, with an error in a change of 2.7% among films, against a bar of 2% and 22% for predicting no change", "least_change_taken_as_resolved": "4%"}, "mean coordination number": {"bar": "missed, with an error in a change of 13% (15% among films), against a bar of 10% and 69% for predicting no change", "least_change_taken_as_resolved": "17%"}}, "failed": {"Tauc gap, between like materials": "an error in a change of 29%, against a bar of 9% and 24% for predicting no change"}}, "atoms_in_the_cell": {"Ge": 46, "Sb": 14, "Se": 37}, "density_g_per_cm3": 5.043, "youngs_modulus_gpa": null, "mean_coordination": 3.052, "mean_bond_length_angstrom": 2.521, "formation_energy_ev_per_atom": -0.041, "refractive_index": 4.137, "tauc_gap_ev": 0.663, "bulk_modulus_gpa": null, "shear_modulus_gpa": null, "hse06_gap_between_levels_at_gamma_ev": 0.836, "failures": ["It gave no response to a field. As VASP had left it, its gap in r²SCAN is under 0.25 eV on the spectrum's finer mesh, which is too narrow for a finite field, and its response is left out."], "structure_from_the_learned_potential": {"cubic_cell_side_angstrom": 13.824, "positions_angstrom": {"Ge": [[3.905, 3.308, 9.362], [10.973, 7.617, 7.337], [0.368, 12.775, 7.813], [11.278, 2.614, 1.031], [9.471, 8.304, 1.096], [6.06, 10.309, 8.88], [13.719, 7.689, 10.482], [6.452, 9.988, 5.59], [3.737, 9.562, 2.55], [12.168, 1.853, 12.579], [5.784, 6.281, 13.503], [8.699, 4.549, 9.104], [13.326, 9.871, 3.889], [0.425, 9.963, 9.894], [9.65, 8.91, 3.716], [10.647, 6.038, 9.229], [0.443, 9.056, 6.021], [8.912, 0.515, 9.92], [2.113, 11.088, 1.573], [6.306, 3.315, 3.888], [1.606, 10.137, 13.174], [4.096, 10.102, 4.947], [7.761, 9.387, 11.651], [5.775, 9.17, 1.05], [8.057, 3.711, 12.592], [13.08, 0.346, 9.515], [12.603, 4.53, 9.463], [8.883, 3.008, 0.953], [11.283, 7.441, 11.13], [12.48, 4.153, 2.588], [9.577, 12.716, 1.572], [10.186, 9.605, 10.81], [5.897, 2.621, 12.206], [13.275, 10.514, 7.788], [6.516, 5.868, 9.292], [2.489, 3.409, 3.008], [0.573, 13.579, 11.541], [3.823, 0.144, 3.566], [13.729, 11.258, 11.882], [11.357, 11.056, 12.437], [9.643, 1.794, 4.361], [7.875, 0.774, 1.222], [13.465, 5.852, 13.335], [7.165, 7.772, 6.587], [0.59, 2.0, 5.598], [9.841, 1.507, 7.802]], "Sb": [[3.94, 4.418, 12.873], [10.612, 10.214, 8.107], [3.073, 9.996, 9.439], [3.789, 11.205, 11.977], [3.04, 12.718, 8.28], [13.219, 8.123, 1.825], [13.147, 6.657, 6.135], [1.655, 7.436, 12.465], [3.971, 6.484, 4.373], [2.971, 8.281, 6.469], [0.785, 6.016, 8.606], [3.889, 5.792, 10.268], [12.421, 2.369, 7.983], [10.78, 6.141, 13.363]], "Se": [[9.811, 13.803, 6.026], [7.785, 6.066, 12.131], [11.038, 12.956, 9.855], [5.785, 1.968, 9.893], [0.408, 0.937, 13.541], [7.851, 10.259, 0.228], [7.111, 0.964, 3.505], [2.904, 13.582, 10.995], [11.155, 10.561, 4.671], [5.928, 5.779, 6.83], [11.612, 6.427, 3.011], [11.393, 9.944, 0.894], [7.666, 8.107, 8.944], [9.263, 7.112, 5.555], [13.436, 13.574, 5.748], [7.614, 10.253, 3.587], [11.141, 0.685, 2.557], [13.564, 3.972, 11.661], [1.47, 1.277, 3.247], [10.308, 13.099, 13.077], [12.382, 3.316, 4.801], [0.207, 11.85, 2.757], [3.018, 12.156, 5.287], [8.165, 4.451, 2.65], [7.176, 11.576, 7.134], [3.629, 12.879, 1.325], [0.801, 4.605, 1.554], [7.059, 11.522, 10.702], [2.202, 2.305, 8.378], [6.573, 7.036, 1.815], [2.687, 7.449, 2.281], [4.586, 3.297, 1.963], [2.466, 4.514, 5.113], [4.898, 8.376, 12.714], [6.127, 0.555, 13.353], [9.565, 2.97, 10.843], [8.622, 3.435, 7.014]]}}, "structure_relaxed_by_dft": {"cubic_cell_side_angstrom": 13.792, "positions_angstrom": {"Ge": [[3.871, 3.333, 9.304], [10.978, 7.612, 7.257], [0.405, 12.698, 7.814], [11.238, 2.55, 1.098], [9.358, 8.454, 1.035], [6.155, 10.613, 8.888], [13.712, 7.642, 10.553], [6.484, 9.852, 5.484], [3.742, 9.439, 2.534], [12.043, 1.699, 12.633], [5.598, 6.242, 13.474], [8.7, 4.638, 9.105], [13.334, 9.787, 3.899], [0.475, 9.91, 9.898], [9.803, 8.786, 3.708], [10.674, 6.069, 9.157], [0.523, 8.966, 6.022], [9.134, 0.342, 10.347], [2.212, 11.071, 1.609], [6.164, 3.186, 3.857], [1.769, 10.218, 13.138], [4.126, 9.952, 4.923], [7.602, 9.848, 11.467], [5.774, 9.182, 1.009], [7.992, 3.764, 12.592], [13.131, 0.332, 9.514], [12.489, 4.423, 9.47], [8.84, 3.061, 0.99], [11.121, 7.495, 11.087], [12.532, 4.061, 2.633], [9.492, 12.725, 1.612], [10.13, 9.726, 10.75], [5.858, 2.665, 12.139], [13.29, 10.44, 7.781], [6.478, 5.866, 9.201], [2.418, 3.337, 2.98], [0.668, 13.56, 11.52], [3.778, 0.096, 3.791], [13.78, 11.247, 11.872], [11.425, 11.005, 12.431], [9.566, 1.76, 4.419], [7.838, 0.819, 1.126], [13.15, 6.24, 12.865], [7.163, 7.675, 6.543], [0.6, 1.909, 5.653], [9.634, 1.367, 7.969]], "Sb": [[3.778, 4.388, 12.654], [10.635, 10.217, 7.994], [3.119, 9.927, 9.4], [3.92, 11.233, 11.852], [3.093, 12.634, 8.178], [13.121, 8.099, 1.803], [13.173, 6.579, 6.154], [1.778, 7.499, 12.617], [3.956, 6.35, 4.342], [3.014, 8.114, 6.464], [0.733, 5.901, 8.685], [3.832, 5.872, 10.029], [12.231, 2.279, 7.986], [10.479, 6.269, 13.355]], "Se": [[9.7, 13.738, 6.074], [7.631, 6.08, 12.129], [11.176, 12.762, 9.791], [5.861, 2.135, 9.778], [0.43, 0.973, 13.505], [7.714, 10.508, 0.085], [7.06, 0.871, 3.415], [3.009, 13.591, 10.953], [11.201, 10.59, 4.667], [5.898, 5.681, 6.765], [11.588, 6.312, 2.987], [11.339, 10.038, 0.963], [7.578, 8.101, 8.857], [9.272, 6.99, 5.547], [13.405, 13.435, 5.737], [7.704, 10.092, 3.513], [11.084, 0.635, 2.645], [13.34, 4.05, 11.74], [1.428, 1.204, 3.292], [10.384, 13.062, 13.102], [12.367, 3.249, 4.866], [0.225, 11.743, 2.696], [2.86, 11.927, 5.294], [8.05, 4.4, 2.762], [7.234, 11.525, 6.932], [3.774, 12.842, 1.532], [0.86, 4.495, 1.572], [7.364, 12.136, 10.389], [2.111, 2.237, 8.517], [6.578, 7.036, 1.748], [2.61, 7.327, 2.279], [4.492, 3.301, 1.884], [2.548, 4.32, 5.147], [4.805, 8.363, 12.707], [6.136, 0.547, 13.192], [9.555, 3.207, 10.896], [8.644, 3.416, 7.083]]}}, "structure_as_vasp_had_left_it": {"cubic_cell_side_angstrom": 13.81, "positions_angstrom": {"Ge": [[3.782, 3.305, 9.376], [10.969, 7.625, 7.337], [0.375, 12.737, 7.795], [11.249, 2.53, 1.087], [9.411, 8.387, 1.074], [6.098, 10.411, 8.927], [13.779, 7.669, 10.578], [6.471, 9.902, 5.509], [3.77, 9.461, 2.533], [12.065, 1.663, 12.652], [5.68, 6.304, 13.457], [8.731, 4.634, 9.131], [13.371, 9.831, 3.923], [0.46, 9.925, 9.886], [9.841, 8.854, 3.781], [10.719, 6.075, 9.257], [0.503, 8.99, 6.052], [8.946, 0.505, 10.066], [2.215, 11.066, 1.586], [6.163, 3.234, 3.814], [1.743, 10.178, 13.145], [4.111, 9.992, 4.925], [7.795, 9.592, 11.565], [5.839, 9.231, 1.04], [8.005, 3.705, 12.585], [13.111, 0.335, 9.519], [12.548, 4.439, 9.506], [8.856, 3.011, 0.954], [11.306, 7.519, 11.152], [12.42, 4.133, 2.623], [9.506, 12.722, 1.63], [10.253, 9.708, 10.8], [5.843, 2.67, 12.149], [13.272, 10.486, 7.79], [6.489, 5.867, 9.251], [2.415, 3.377, 2.953], [0.658, 13.581, 11.524], [3.761, 0.136, 3.705], [13.808, 11.268, 11.872], [11.466, 11.045, 12.481], [9.51, 1.774, 4.391], [7.829, 0.782, 1.11], [13.346, 5.912, 13.255], [7.143, 7.713, 6.583], [0.591, 1.933, 5.582], [9.746, 1.485, 7.85]], "Sb": [[3.815, 4.463, 12.689], [10.613, 10.24, 8.059], [3.118, 9.969, 9.365], [3.889, 11.248, 11.857], [3.081, 12.701, 8.138], [13.152, 8.102, 1.844], [13.158, 6.604, 6.189], [1.725, 7.443, 12.597], [3.962, 6.391, 4.356], [3.008, 8.155, 6.497], [0.758, 5.934, 8.693], [3.829, 5.889, 10.047], [12.346, 2.317, 7.955], [10.579, 6.237, 13.342]], "Se": [[9.613, 13.775, 6.054], [7.76, 6.046, 12.142], [11.057, 12.95, 9.888], [5.832, 2.161, 9.789], [0.422, 0.923, 13.548], [7.971, 10.381, 0.094], [7.04, 0.893, 3.406], [2.994, 13.62, 10.944], [11.259, 10.686, 4.676], [5.875, 5.718, 6.822], [11.493, 6.41, 3.008], [11.39, 10.01, 0.978], [7.642, 8.111, 8.914], [9.261, 7.04, 5.618], [13.324, 13.52, 5.748], [7.758, 10.218, 3.584], [11.073, 0.64, 2.667], [13.443, 3.954, 11.745], [1.379, 1.245, 3.217], [10.364, 13.079, 13.133], [12.367, 3.312, 4.856], [0.255, 11.773, 2.712], [2.875, 11.996, 5.275], [8.062, 4.402, 2.683], [7.121, 11.544, 7.049], [3.743, 12.873, 1.461], [0.741, 4.616, 1.576], [7.244, 11.807, 10.539], [2.185, 2.222, 8.25], [6.6, 7.056, 1.756], [2.624, 7.352, 2.298], [4.481, 3.213, 1.846], [2.535, 4.361, 5.125], [4.859, 8.434, 12.756], [6.129, 0.534, 13.186], [9.577, 3.051, 10.871], [8.706, 3.529, 7.035]]}}, "electronic_dielectric_constant": null, "static_dielectric_constant": null, "notes_on_the_results": {"why_null": "Values of youngs_modulus_gpa, bulk_modulus_gpa and shear_modulus_gpa that aren't known to be sound are left out."}, "run_times": ["melt and quench on a learned NEP in LAMMPS, and an anneal on PET-MAD-S 1.6, 6 runs (97 to 103 atoms): 1,247 to 1,454 s each on 4 vCPUs (AMD EPYC).", "r²SCAN+rVV10 relaxation in our DFT code, 6 runs (97 to 103 atoms): 57 to 537 s each on 8 vCPUs (AMD EPYC, Intel Xeon).", "r²SCAN optical spectrum and HSE06 levels in our DFT code, 6 runs (97 to 103 atoms): 133 to 351 s each on 16 vCPUs (AMD EPYC, Intel Xeon)."]}